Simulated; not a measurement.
{"material": "amorphous La₀.₉Zr₀.₁O₀.₉₄N₀.₄ on GaN", "family": "amorphous insulators on GaN and silicon carbide", "design": {"channel": "GaN", "host": "La", "guest": "Zr", "share": 0.1, "nitrogen": 0.3}, "what": "one periodic stack of amorphous La₀.₉Zr₀.₁O₀.₉₄N₀.₄ and GaN(0001), with two interfaces", "formula": "Ga120La37Zr4H18N139O44", "method": "Quenched from the melt with the learned potential PET-MAD, and partly relaxed in r²SCAN with the channel's inner planes held. The barriers use this stack's line-up, HSE06 edges for the channel, and dielectric-dependent PBE0 edges for the vibrating glass. The channel is two mirrored halves, whose backs are capped with hydrogen and face each other across a gap.", "check_against_measurements": {"summary": "Barriers for holes were compared with 18 photoemission values from three groups, mostly of simple oxides on GaN. A change of insulator within one group's values was 0.63 eV off, against 1.03 eV for predicting no change, but among the metal oxides alone it was hardly better than predicting no change. Barriers for electrons failed the same check (1.6 eV off, no better than no change), and oxynitrides, the interface's own dipole and the other properties are unchecked.", "properties": {"barrier for holes": {"bar": "missed, with an error in a change of 0.63 eV, where 0.5 was allowed and predicting no change gives 1.03", "least_change_taken_as_resolved": "0.65 eV"}}, "failed": {"barrier for electrons": "an error in a change of 1.63 eV, against a bar of 0.50 and 1.60 for predicting no change"}}, "known_limit": "Against 12 measured cases on GaN and SiC, ten of this method's conduction edges were within about 0.8 eV, as often high as low. MgO's was about 3 eV too low, and that of an oxide of Al and Ti 1.5 eV too high. So a change in the barrier for electrons between insulators was no better than predicting none.", "caveats": ["By our own rule, a cell is partly crystallised if its cations' strongest Bragg peak is over half a perfect crystal's. Glassy ones have 0.15 to 0.4 of it, and some lie between.", "The hybrid's gaps of these glasses can miss those of real films by about 2 eV either way. Silica's is 9.9 eV against a measured 8.9 (Afanas'ev and Stesmans, 2000), and MgO's barriers on GaN are 2.3 eV for holes and 0.1 for electrons, against a measured 1.2 and 2.8 (Supardan and colleagues, 2019)."], "against_photoemission": "This very pair wasn't compared. In the check's La₂O₃ on GaN, the barrier for holes is 0.97 eV below one group's measured value. Nitrogen moves the valence edge, and this design may miss by another amount.", "quench_ps": 13.8, "partly_crystallised": false, "strongest_bragg_peak_of_the_cations": 0.294, "barriers_ev": {"electrons": 1.39, "holes": -1.398}, "r2scan_gap_at_one_k_point_ev": 0.697, "largest_force_left_ev_angstrom": 0.049, "structure_from_learned_potential": {"lattice_angstrom": [[9.567, 5.524, 0.0], [-9.567, 5.524, 0.0], [0.0, 0.0, 49.53]], "sites_fractional": [["Ga", 0.0008, 0.5002, 0.5572], ["Ga", 0.1636, 0.8313, 0.5679], ["Ga", 0.0072, 0.0048, 0.5671], ["Ga", 0.1647, 0.3374, 0.5682], ["Ga", 0.3467, 0.6675, 0.5682], ["Ga", 0.3361, 0.1761, 0.5712], ["Ga", 0.4998, 0.5, 0.559], ["Ga", 0.6689, 0.8348, 0.568], ["Ga", 0.5033, 0.0003, 0.5706], ["Ga", 0.6748, 0.3339, 0.5665], ["Ga", 0.8291, 0.6621, 0.5663], ["Ga", 0.8317, 0.1635, 0.5583], ["N", 0.173, 0.666, 0.5546], ["N", 0.3343, 0.0024, 0.5566], ["N", 0.1704, 0.1735, 0.5543], ["N", 0.3312, 0.4972, 0.5527], ["N", 0.505, 0.8378, 0.554], ["N", 0.5072, 0.3349, 0.554], ["N", 0.6664, 0.6698, 0.5527], ["N", 0.8363, 0.9986, 0.5536], ["N", 0.6645, 0.1639, 0.5532], ["N", 0.8347, 0.5009, 0.5519], ["N", 0.9977, 0.8315, 0.5542], ["N", 0.9982, 0.3314, 0.5516], ["Ga", 0.1709, 0.6703, 0.5135], ["Ga", 0.3342, 0.0012, 0.5159], ["Ga", 0.1681, 0.1676, 0.5149], ["Ga", 0.3312, 0.4998, 0.5132], ["Ga", 0.5012, 0.8349, 0.5148], ["Ga", 0.4995, 0.3308, 0.5137], ["Ga", 0.6679, 0.6689, 0.5131], ["Ga", 0.8338, 0.9971, 0.5133], ["Ga", 0.6634, 0.1653, 0.5133], ["Ga", 0.8311, 0.5002, 0.5124], ["Ga", 0.0004, 0.8335, 0.5145], ["Ga", 0.0015, 0.3325, 0.5117], ["N", 0.0, 0.5, 0.5011], ["N", 0.1667, 0.8333, 0.5011], ["N", 0.0, 0.0, 0.5011], ["N", 0.1667, 0.3333, 0.5011], ["N", 0.3333, 0.6667, 0.5011], ["N", 0.3333, 0.1667, 0.5011], ["N", 0.5, 0.5, 0.5011], ["N", 0.6667, 0.8333, 0.5011], ["N", 0.5, 0.0, 0.5011], ["N", 0.6667, 0.3333, 0.5011], ["N", 0.8333, 0.6667, 0.5011], ["N", 0.8333, 0.1667, 0.5011], ["Ga", 0.0, 0.5, 0.4616], ["Ga", 0.1667, 0.8333, 0.4616], ["Ga", 0.0, 0.0, 0.4616], ["Ga", 0.1667, 0.3333, 0.4616], ["Ga", 0.3333, 0.6667, 0.4616], ["Ga", 0.3333, 0.1667, 0.4616], ["Ga", 0.5, 0.5, 0.4616], ["Ga", 0.6667, 0.8333, 0.4616], ["Ga", 0.5, 0.0, 0.4616], ["Ga", 0.6667, 0.3333, 0.4616], ["Ga", 0.8333, 0.6667, 0.4616], ["Ga", 0.8333, 0.1667, 0.4616], ["N", 0.1667, 0.6667, 0.4487], ["N", 0.3333, 1.0, 0.4487], ["N", 0.1667, 0.1667, 0.4487], ["N", 0.3333, 0.5, 0.4487], ["N", 0.5, 0.8333, 0.4487], ["N", 0.5, 0.3333, 0.4487], ["N", 0.6667, 0.6667, 0.4487], ["N", 0.8333, 1.0, 0.4487], ["N", 0.6667, 0.1667, 0.4487], ["N", 0.8333, 0.5, 0.4487], ["N", 0.0, 0.8333, 0.4487], ["N", 1.0, 0.3333, 0.4487], ["Ga", 0.1667, 0.6667, 0.4092], ["Ga", 0.3333, 1.0, 0.4092], ["Ga", 0.1667, 0.1667, 0.4092], ["Ga", 0.3333, 0.5, 0.4092], ["Ga", 0.5, 0.8333, 0.4092], ["Ga", 0.5, 0.3333, 0.4092], ["Ga", 0.6667, 0.6667, 0.4092], ["Ga", 0.8333, 1.0, 0.4092], ["Ga", 0.6667, 0.1667, 0.4092], ["Ga", 0.8333, 0.5, 0.4092], ["Ga", 0.0, 0.8333, 0.4092], ["Ga", 1.0, 0.3333, 0.4092], ["N", 0.0, 0.5, 0.3962], ["N", 0.1667, 0.8333, 0.3962], ["N", 0.0, 0.0, 0.3962], ["N", 0.1667, 0.3333, 0.3962], ["N", 0.3333, 0.6667, 0.3962], ["N", 0.3333, 0.1667, 0.3962], ["N", 0.5, 0.5, 0.3962], ["N", 0.6667, 0.8333, 0.3962], ["N", 0.5, 0.0, 0.3962], ["N", 0.6667, 0.3333, 0.3962], ["N", 0.8333, 0.6667, 0.3962], ["N", 0.8333, 0.1667, 0.3962], ["Ga", 0.0, 0.5, 0.3567], ["Ga", 0.1667, 0.8333, 0.3567], ["Ga", 0.0, 0.0, 0.3567], ["Ga", 0.1667, 0.3333, 0.3567], ["Ga", 0.3333, 0.6667, 0.3567], ["Ga", 0.3333, 0.1667, 0.3567], ["Ga", 0.5, 0.5, 0.3567], ["Ga", 0.6667, 0.8333, 0.3567], ["Ga", 0.5, 0.0, 0.3567], ["Ga", 0.6667, 0.3333, 0.3567], ["Ga", 0.8333, 0.6667, 0.3567], ["Ga", 0.8333, 0.1667, 0.3567], ["N", 0.1667, 0.6667, 0.3438], ["N", 0.3333, 1.0, 0.3438], ["N", 0.1667, 0.1667, 0.3438], ["N", 0.3333, 0.5, 0.3438], ["N", 0.5, 0.8333, 0.3438], ["N", 0.5, 0.3333, 0.3438], ["N", 0.6667, 0.6667, 0.3438], ["N", 0.8333, 1.0, 0.3438], ["N", 0.6667, 0.1667, 0.3438], ["N", 0.8333, 0.5, 0.3438], ["N", 0.0, 0.8333, 0.3438], ["N", 1.0, 0.3333, 0.3438], ["H", 0.3333, 1.0, 0.3232], ["H", 0.1667, 0.1667, 0.3232], ["H", 0.3333, 0.5, 0.3232], ["H", 0.5, 0.8333, 0.3232], ["H", 0.6667, 0.6667, 0.3232], ["H", 0.6667, 0.1667, 0.3232], ["H", 0.8333, 0.5, 0.3232], ["H", 0.0, 0.8333, 0.3232], ["H", 1.0, 0.3333, 0.3232], ["Ga", 0.0009, 0.4991, 0.9974], ["Ga", 0.173, 0.8325, 0.9995], ["Ga", 0.998, 0.9991, 0.0089], ["Ga", 0.1664, 0.338, 0.9999], ["Ga", 0.3555, 0.6708, 0.9995], ["Ga", 0.3291, 0.1667, 0.9966], ["Ga", 0.5011, 0.5158, 0.0003], ["Ga", 0.6481, 0.8157, 0.0007], ["Ga", 0.4981, 0.0006, 0.0006], ["Ga", 0.6688, 0.3321, 0.0013], ["Ga", 0.8393, 0.6795, 0.9999], ["Ga", 0.822, 0.1507, 0.9984], ["N", 0.1748, 0.6627, 0.0106], ["N", 0.3333, 0.0043, 0.0125], ["N", 0.1659, 0.1693, 0.0124], ["N", 0.3312, 0.4974, 0.0144], ["N", 0.5005, 0.8417, 0.0156], ["N", 0.4987, 0.3388, 0.0102], ["N", 0.6711, 0.666, 0.0145], ["N", 0.8239, 0.9872, 0.0131], ["N", 0.6663, 0.1644, 0.0134], ["N", 0.837, 0.5065, 0.0112], ["N", 0.0078, 0.8361, 0.014], ["N", 0.9909, 0.3257, 0.0109], ["Ga", 0.1683, 0.6656, 0.0514], ["Ga", 0.3337, 0.0007, 0.052], ["Ga", 0.1698, 0.1697, 0.053], ["Ga", 0.3333, 0.5002, 0.0532], ["Ga", 0.4995, 0.8345, 0.0538], ["Ga", 0.4995, 0.3343, 0.0515], ["Ga", 0.6673, 0.6663, 0.0534], ["Ga", 0.8296, 0.9987, 0.0534], ["Ga", 0.6664, 0.1656, 0.0527], ["Ga", 0.8344, 0.501, 0.0518], ["Ga", 0.001, 0.8313, 0.0537], ["Ga", 0.9983, 0.3325, 0.0514], ["N", 0.0, 0.5, 0.0654], ["N", 0.1667, 0.8333, 0.0654], ["N", 0.0, 0.0, 0.0654], ["N", 0.1667, 0.3333, 0.0654], ["N", 0.3333, 0.6667, 0.0654], ["N", 0.3333, 0.1667, 0.0654], ["N", 0.5, 0.5, 0.0654], ["N", 0.6667, 0.8333, 0.0654], ["N", 0.5, 0.0, 0.0654], ["N", 0.6667, 0.3333, 0.0654], ["N", 0.8333, 0.6667, 0.0654], ["N", 0.8333, 0.1667, 0.0654], ["Ga", 0.0, 0.5, 0.1049], ["Ga", 0.1667, 0.8333, 0.1049], ["Ga", 0.0, 0.0, 0.1049], ["Ga", 0.1667, 0.3333, 0.1049], ["Ga", 0.3333, 0.6667, 0.1049], ["Ga", 0.3333, 0.1667, 0.1049], ["Ga", 0.5, 0.5, 0.1049], ["Ga", 0.6667, 0.8333, 0.1049], ["Ga", 0.5, 0.0, 0.1049], ["Ga", 0.6667, 0.3333, 0.1049], ["Ga", 0.8333, 0.6667, 0.1049], ["Ga", 0.8333, 0.1667, 0.1049], ["N", 0.1667, 0.6667, 0.1178], ["N", 0.3333, 1.0, 0.1178], ["N", 0.1667, 0.1667, 0.1178], ["N", 0.3333, 0.5, 0.1178], ["N", 0.5, 0.8333, 0.1178], ["N", 0.5, 0.3333, 0.1178], ["N", 0.6667, 0.6667, 0.1178], ["N", 0.8333, 1.0, 0.1178], ["N", 0.6667, 0.1667, 0.1178], ["N", 0.8333, 0.5, 0.1178], ["N", 0.0, 0.8333, 0.1178], ["N", 1.0, 0.3333, 0.1178], ["Ga", 0.1667, 0.6667, 0.1573], ["Ga", 0.3333, 1.0, 0.1573], ["Ga", 0.1667, 0.1667, 0.1573], ["Ga", 0.3333, 0.5, 0.1573], ["Ga", 0.5, 0.8333, 0.1573], ["Ga", 0.5, 0.3333, 0.1573], ["Ga", 0.6667, 0.6667, 0.1573], ["Ga", 0.8333, 1.0, 0.1573], ["Ga", 0.6667, 0.1667, 0.1573], ["Ga", 0.8333, 0.5, 0.1573], ["Ga", 0.0, 0.8333, 0.1573], ["Ga", 1.0, 0.3333, 0.1573], ["N", 0.0, 0.5, 0.1702], ["N", 0.1667, 0.8333, 0.1702], ["N", 0.0, 0.0, 0.1702], ["N", 0.1667, 0.3333, 0.1702], ["N", 0.3333, 0.6667, 0.1702], ["N", 0.3333, 0.1667, 0.1702], ["N", 0.5, 0.5, 0.1702], ["N", 0.6667, 0.8333, 0.1702], ["N", 0.5, 0.0, 0.1702], ["N", 0.6667, 0.3333, 0.1702], ["N", 0.8333, 0.6667, 0.1702], ["N", 0.8333, 0.1667, 0.1702], ["Ga", 0.0, 0.5, 0.2097], ["Ga", 0.1667, 0.8333, 0.2097], ["Ga", 0.0, 0.0, 0.2097], ["Ga", 0.1667, 0.3333, 0.2097], ["Ga", 0.3333, 0.6667, 0.2097], ["Ga", 0.3333, 0.1667, 0.2097], ["Ga", 0.5, 0.5, 0.2097], ["Ga", 0.6667, 0.8333, 0.2097], ["Ga", 0.5, 0.0, 0.2097], ["Ga", 0.6667, 0.3333, 0.2097], ["Ga", 0.8333, 0.6667, 0.2097], ["Ga", 0.8333, 0.1667, 0.2097], ["N", 0.1667, 0.6667, 0.2227], ["N", 0.3333, 1.0, 0.2227], ["N", 0.1667, 0.1667, 0.2227], ["N", 0.3333, 0.5, 0.2227], ["N", 0.5, 0.8333, 0.2227], ["N", 0.5, 0.3333, 0.2227], ["N", 0.6667, 0.6667, 0.2227], ["N", 0.8333, 1.0, 0.2227], ["N", 0.6667, 0.1667, 0.2227], ["N", 0.8333, 0.5, 0.2227], ["N", 0.0, 0.8333, 0.2227], ["N", 1.0, 0.3333, 0.2227], ["H", 0.3333, 1.0, 0.2433], ["H", 0.1667, 0.1667, 0.2433], ["H", 0.3333, 0.5, 0.2433], ["H", 0.5, 0.8333, 0.2433], ["H", 0.6667, 0.6667, 0.2433], ["H", 0.6667, 0.1667, 0.2433], ["H", 0.8333, 0.5, 0.2433], ["H", 0.0, 0.8333, 0.2433], ["H", 1.0, 0.3333, 0.2433], ["N", 0.2722, 0.7529, 0.7843], ["N", 0.1282, 0.4849, 0.9036], ["La", 0.8104, 0.5148, 0.6872], ["La", 0.1486, 0.6006, 0.6227], ["O", 0.7023, 0.6236, 0.6589], ["La", 0.4171, 0.6573, 0.8001], ["O", 0.8827, 0.5559, 0.8394], ["O", 0.5955, 0.8492, 0.6669], ["N", 0.9472, 0.417, 0.7811], ["N", 0.4934, 0.1366, 0.9038], ["O", 0.7857, 0.4816, 0.8951], ["La", 0.5742, 0.4195, 0.6262], ["O", 0.1597, 0.8216, 0.9629], ["O", 0.3249, 0.7902, 0.6471], ["La", 0.1385, 0.2095, 0.6325], ["O", 0.8, 0.0867, 0.9623], ["O", 0.1206, 0.3637, 0.6027], ["N", 0.2531, 0.1454, 0.7299], ["O", 0.0152, 0.9742, 0.6632], ["N", 0.633, 0.1011, 0.7814], ["La", 0.425, 0.338, 0.7621], ["La", 0.0714, 0.9422, 0.9393], ["O", 0.1849, 0.3703, 0.9633], ["La", 0.3865, 0.322, 0.8309], ["La", 0.7519, 0.9977, 0.8072], ["O", 0.5709, 0.2903, 0.8484], ["N", 0.3132, 0.4225, 0.7873], ["O", 0.1397, 0.4893, 0.8423], ["La", 0.732, 0.6474, 0.82], ["O", 0.1415, 0.8131, 0.9066], ["La", 0.3343, 0.5824, 0.8726], ["N", 0.875, 0.8762, 0.8408], ["O", 0.0127, 0.014, 0.6039], ["O", 0.5535, 0.3816, 0.93], ["O", 0.2588, 0.8457, 0.7278], ["La", 0.3194, 0.999, 0.6281], ["La", 0.7268, 0.3174, 0.8107], ["Zr", 0.5136, 0.8265, 0.6258], ["O", 0.9329, 0.6903, 0.7203], ["Zr", 0.5696, 0.3345, 0.8882], ["La", 0.7944, 0.5202, 0.9422], ["O", 0.7114, 0.3375, 0.6025], ["La", 0.3466, 0.9231, 0.8776], ["La", 0.1096, 0.9115, 0.7033], ["O", 0.4112, 0.3765, 0.8825], ["N", 0.9484, 0.2181, 0.6575], ["La", 0.7471, 0.2191, 0.6357], ["La", 0.1215, 0.6775, 0.8219], ["La", 0.9765, 0.2816, 0.9372], ["La", 0.3197, 0.3443, 0.9305], ["La", 0.0777, 0.9787, 0.8109], ["Zr", 0.4966, 0.1692, 0.9444], ["La", 0.5091, 0.5905, 0.6847], ["La", 0.3851, 0.8362, 0.6914], ["La", 0.9732, 0.0803, 0.8752], ["O", 0.9897, 0.4968, 0.9594], ["La", 0.808, 0.7483, 0.7521], ["N", 0.3153, 0.1542, 0.9582], ["La", 0.0762, 0.3231, 0.806], ["N", 0.3515, 0.2143, 0.6082], ["O", 0.781, 0.6214, 0.6015], ["N", 0.3707, 0.659, 0.6051], ["O", 0.1439, 0.1876, 0.8388], ["O", 0.8495, 0.7259, 0.9635], ["O", 0.3111, 0.6035, 0.6957], ["N", 0.9793, 0.2127, 0.7192], ["O", 0.5621, 0.4647, 0.7166], ["O", 0.141, 0.7989, 0.6048], ["La", 0.8568, 0.0245, 0.6862], ["O", 0.3288, 0.1333, 0.7951], ["O", 0.152, 0.8718, 0.8481], ["O", 0.8559, 0.2125, 0.834], ["O", 0.4185, 0.7884, 0.9079], ["O", 0.8627, 0.1863, 0.8966], ["O", 0.909, 0.8793, 0.9042], ["O", 0.3566, 0.7662, 0.8469], ["O", 0.6556, 0.7626, 0.7876], ["O", 0.9896, 0.5265, 0.6596], ["La", 0.2046, 0.6737, 0.9353], ["O", 0.6894, 0.8425, 0.6054], ["La", 0.8629, 0.811, 0.6286], ["La", 0.073, 0.4076, 0.69], ["N", 0.6299, 0.3049, 0.6611], ["O", 0.3782, 0.377, 0.6625], ["O", 0.4934, 0.5723, 0.8366], ["N", 0.9608, 0.7516, 0.7835], ["La", 0.0596, 0.6344, 0.7536], ["La", 0.6089, 0.8963, 0.9386], ["La", 0.3817, 0.9811, 0.7703], ["O", 0.9153, 0.4334, 0.7179], ["O", 0.1064, 0.1621, 0.9179], ["O", 0.3244, 0.0113, 0.6756], ["N", 0.5061, 0.6928, 0.9713], ["La", 0.9339, 0.3913, 0.8717], ["O", 0.6814, 0.3055, 0.9645], ["Zr", 0.0566, 0.1212, 0.7432], ["N", 0.5282, 0.0047, 0.6091], ["La", 0.8284, 0.2486, 0.7487], ["La", 0.4251, 0.241, 0.6917], ["La", 0.9446, 0.7432, 0.8752], ["N", 0.9313, 0.9413, 0.7241], ["N", 0.9586, 0.0932, 0.7815], ["O", 0.4982, 0.9927, 0.9619], ["O", 0.6137, 0.4349, 0.7928]]}, "structure_after_r2scan": {"lattice_angstrom": [[9.567, 5.524, 0.0], [-9.567, 5.524, 0.0], [0.0, 0.0, 49.53]], "sites_fractional": [["Ga", 0.0004, 0.4991, 0.5584], ["Ga", 0.1618, 0.8292, 0.5681], ["Ga", 0.0066, 0.0049, 0.5676], ["Ga", 0.1641, 0.3368, 0.5684], ["Ga", 0.345, 0.6661, 0.5689], ["Ga", 0.3357, 0.176, 0.5715], ["Ga", 0.4994, 0.5006, 0.5607], ["Ga", 0.6681, 0.8349, 0.5681], ["Ga", 0.5017, 0.9995, 0.5707], ["Ga", 0.6754, 0.334, 0.567], ["Ga", 0.8286, 0.6623, 0.5667], ["Ga", 0.8314, 0.1642, 0.5596], ["N", 0.172, 0.6653, 0.5543], ["N", 0.3324, 0.001, 0.5564], ["N", 0.1697, 0.1732, 0.5542], ["N", 0.3309, 0.4965, 0.5527], ["N", 0.5039, 0.8367, 0.554], ["N", 0.508, 0.336, 0.5541], ["N", 0.6656, 0.6697, 0.5528], ["N", 0.836, 0.9994, 0.5536], ["N", 0.6641, 0.1639, 0.5531], ["N", 0.8352, 0.5014, 0.552], ["N", 0.9969, 0.8315, 0.5541], ["N", 0.9975, 0.3311, 0.5514], ["Ga", 0.1705, 0.6698, 0.514], ["Ga", 0.3338, 0.0009, 0.5163], ["Ga", 0.168, 0.1678, 0.5152], ["Ga", 0.3316, 0.4997, 0.5137], ["Ga", 0.5009, 0.8347, 0.5151], ["Ga", 0.4999, 0.3315, 0.5143], ["Ga", 0.6673, 0.6685, 0.5136], ["Ga", 0.8338, 0.9975, 0.5138], ["Ga", 0.6636, 0.1652, 0.5137], ["Ga", 0.8315, 0.5003, 0.513], ["Ga", 0.0001, 0.8335, 0.5148], ["Ga", 0.0012, 0.3324, 0.5121], ["N", 0.0, 0.5, 0.5011], ["N", 0.1667, 0.8333, 0.5011], ["N", 0.0, 0.0, 0.5011], ["N", 0.1667, 0.3333, 0.5011], ["N", 0.3333, 0.6667, 0.5011], ["N", 0.3333, 0.1667, 0.5011], ["N", 0.5, 0.5, 0.5011], ["N", 0.6667, 0.8333, 0.5011], ["N", 0.5, 0.0, 0.5011], ["N", 0.6667, 0.3333, 0.5011], ["N", 0.8333, 0.6667, 0.5011], ["N", 0.8333, 0.1667, 0.5011], ["Ga", 0.0, 0.5, 0.4616], ["Ga", 0.1667, 0.8333, 0.4616], ["Ga", 0.0, 0.0, 0.4616], ["Ga", 0.1667, 0.3333, 0.4616], ["Ga", 0.3333, 0.6667, 0.4616], ["Ga", 0.3333, 0.1667, 0.4616], ["Ga", 0.5, 0.5, 0.4616], ["Ga", 0.6667, 0.8333, 0.4616], ["Ga", 0.5, 0.0, 0.4616], ["Ga", 0.6667, 0.3333, 0.4616], ["Ga", 0.8333, 0.6667, 0.4616], ["Ga", 0.8333, 0.1667, 0.4616], ["N", 0.1667, 0.6667, 0.4487], ["N", 0.3333, 1.0, 0.4487], ["N", 0.1667, 0.1667, 0.4487], ["N", 0.3333, 0.5, 0.4487], ["N", 0.5, 0.8333, 0.4487], ["N", 0.5, 0.3333, 0.4487], ["N", 0.6667, 0.6667, 0.4487], ["N", 0.8333, 1.0, 0.4487], ["N", 0.6667, 0.1667, 0.4487], ["N", 0.8333, 0.5, 0.4487], ["N", 0.0, 0.8333, 0.4487], ["N", 1.0, 0.3333, 0.4487], ["Ga", 0.1667, 0.6667, 0.4092], ["Ga", 0.3333, 1.0, 0.4092], ["Ga", 0.1667, 0.1667, 0.4092], ["Ga", 0.3333, 0.5, 0.4092], ["Ga", 0.5, 0.8333, 0.4092], ["Ga", 0.5, 0.3333, 0.4092], ["Ga", 0.6667, 0.6667, 0.4092], ["Ga", 0.8333, 1.0, 0.4092], ["Ga", 0.6667, 0.1667, 0.4092], ["Ga", 0.8333, 0.5, 0.4092], ["Ga", 0.0, 0.8333, 0.4092], ["Ga", 1.0, 0.3333, 0.4092], ["N", 0.0, 0.5, 0.3962], ["N", 0.1667, 0.8333, 0.3962], ["N", 0.0, 0.0, 0.3962], ["N", 0.1667, 0.3333, 0.3962], ["N", 0.3333, 0.6667, 0.3962], ["N", 0.3333, 0.1667, 0.3962], ["N", 0.5, 0.5, 0.3962], ["N", 0.6667, 0.8333, 0.3962], ["N", 0.5, 0.0, 0.3962], ["N", 0.6667, 0.3333, 0.3962], ["N", 0.8333, 0.6667, 0.3962], ["N", 0.8333, 0.1667, 0.3962], ["Ga", 0.0, 0.5, 0.3567], ["Ga", 0.1667, 0.8333, 0.3567], ["Ga", 0.0, 0.0, 0.3567], ["Ga", 0.1667, 0.3333, 0.3567], ["Ga", 0.3333, 0.6667, 0.3567], ["Ga", 0.3333, 0.1667, 0.3567], ["Ga", 0.5, 0.5, 0.3567], ["Ga", 0.6667, 0.8333, 0.3567], ["Ga", 0.5, 0.0, 0.3567], ["Ga", 0.6667, 0.3333, 0.3567], ["Ga", 0.8333, 0.6667, 0.3567], ["Ga", 0.8333, 0.1667, 0.3567], ["N", 0.1667, 0.6667, 0.3438], ["N", 0.3333, 1.0, 0.3438], ["N", 0.1667, 0.1667, 0.3438], ["N", 0.3333, 0.5, 0.3438], ["N", 0.5, 0.8333, 0.3438], ["N", 0.5, 0.3333, 0.3438], ["N", 0.6667, 0.6667, 0.3438], ["N", 0.8333, 1.0, 0.3438], ["N", 0.6667, 0.1667, 0.3438], ["N", 0.8333, 0.5, 0.3438], ["N", 0.0, 0.8333, 0.3438], ["N", 1.0, 0.3333, 0.3438], ["H", 0.3333, 1.0, 0.3232], ["H", 0.1667, 0.1667, 0.3232], ["H", 0.3333, 0.5, 0.3232], ["H", 0.5, 0.8333, 0.3232], ["H", 0.6667, 0.6667, 0.3232], ["H", 0.6667, 0.1667, 0.3232], ["H", 0.8333, 0.5, 0.3232], ["H", 0.0, 0.8333, 0.3232], ["H", 1.0, 0.3333, 0.3232], ["Ga", 0.9987, 0.4977, 0.9972], ["Ga", 0.1721, 0.8323, 0.999], ["Ga", 0.9968, 0.9987, 0.0083], ["Ga", 0.1655, 0.3385, 0.9995], ["Ga", 0.3548, 0.6698, 0.9993], ["Ga", 0.3263, 0.1658, 0.9968], ["Ga", 0.5008, 0.5198, 0.999], ["Ga", 0.6491, 0.8164, 0.0003], ["Ga", 0.4974, 0.9998, 0.0005], ["Ga", 0.6672, 0.3314, 0.0012], ["Ga", 0.838, 0.6776, 0.9999], ["Ga", 0.8205, 0.1507, 0.9985], ["N", 0.1736, 0.6622, 0.0106], ["N", 0.3324, 0.0033, 0.0127], ["N", 0.1639, 0.1694, 0.0128], ["N", 0.3306, 0.4971, 0.0145], ["N", 0.5005, 0.8412, 0.0154], ["N", 0.4978, 0.3396, 0.0103], ["N", 0.671, 0.6664, 0.0147], ["N", 0.8237, 0.9875, 0.0134], ["N", 0.6649, 0.1641, 0.0137], ["N", 0.8358, 0.5052, 0.0117], ["N", 0.0069, 0.8359, 0.014], ["N", 0.9901, 0.3254, 0.0112], ["Ga", 0.1683, 0.6653, 0.0509], ["Ga", 0.3335, 0.0006, 0.0518], ["Ga", 0.1694, 0.1698, 0.0527], ["Ga", 0.3334, 0.5001, 0.0529], ["Ga", 0.4995, 0.8345, 0.0534], ["Ga", 0.4994, 0.335, 0.0509], ["Ga", 0.6669, 0.6662, 0.0531], ["Ga", 0.8295, 0.9984, 0.0531], ["Ga", 0.6662, 0.1656, 0.0525], ["Ga", 0.8341, 0.5008, 0.0516], ["Ga", 0.001, 0.8315, 0.0533], ["Ga", 0.9982, 0.3325, 0.0511], ["N", 0.0, 0.5, 0.0654], ["N", 0.1667, 0.8333, 0.0654], ["N", 0.0, 0.0, 0.0654], ["N", 0.1667, 0.3333, 0.0654], ["N", 0.3333, 0.6667, 0.0654], ["N", 0.3333, 0.1667, 0.0654], ["N", 0.5, 0.5, 0.0654], ["N", 0.6667, 0.8333, 0.0654], ["N", 0.5, 0.0, 0.0654], ["N", 0.6667, 0.3333, 0.0654], ["N", 0.8333, 0.6667, 0.0654], ["N", 0.8333, 0.1667, 0.0654], ["Ga", 0.0, 0.5, 0.1049], ["Ga", 0.1667, 0.8333, 0.1049], ["Ga", 0.0, 0.0, 0.1049], ["Ga", 0.1667, 0.3333, 0.1049], ["Ga", 0.3333, 0.6667, 0.1049], ["Ga", 0.3333, 0.1667, 0.1049], ["Ga", 0.5, 0.5, 0.1049], ["Ga", 0.6667, 0.8333, 0.1049], ["Ga", 0.5, 0.0, 0.1049], ["Ga", 0.6667, 0.3333, 0.1049], ["Ga", 0.8333, 0.6667, 0.1049], ["Ga", 0.8333, 0.1667, 0.1049], ["N", 0.1667, 0.6667, 0.1178], ["N", 0.3333, 1.0, 0.1178], ["N", 0.1667, 0.1667, 0.1178], ["N", 0.3333, 0.5, 0.1178], ["N", 0.5, 0.8333, 0.1178], ["N", 0.5, 0.3333, 0.1178], ["N", 0.6667, 0.6667, 0.1178], ["N", 0.8333, 1.0, 0.1178], ["N", 0.6667, 0.1667, 0.1178], ["N", 0.8333, 0.5, 0.1178], ["N", 0.0, 0.8333, 0.1178], ["N", 1.0, 0.3333, 0.1178], ["Ga", 0.1667, 0.6667, 0.1573], ["Ga", 0.3333, 1.0, 0.1573], ["Ga", 0.1667, 0.1667, 0.1573], ["Ga", 0.3333, 0.5, 0.1573], ["Ga", 0.5, 0.8333, 0.1573], ["Ga", 0.5, 0.3333, 0.1573], ["Ga", 0.6667, 0.6667, 0.1573], ["Ga", 0.8333, 1.0, 0.1573], ["Ga", 0.6667, 0.1667, 0.1573], ["Ga", 0.8333, 0.5, 0.1573], ["Ga", 0.0, 0.8333, 0.1573], ["Ga", 1.0, 0.3333, 0.1573], ["N", 0.0, 0.5, 0.1702], ["N", 0.1667, 0.8333, 0.1702], ["N", 0.0, 0.0, 0.1702], ["N", 0.1667, 0.3333, 0.1702], ["N", 0.3333, 0.6667, 0.1702], ["N", 0.3333, 0.1667, 0.1702], ["N", 0.5, 0.5, 0.1702], ["N", 0.6667, 0.8333, 0.1702], ["N", 0.5, 0.0, 0.1702], ["N", 0.6667, 0.3333, 0.1702], ["N", 0.8333, 0.6667, 0.1702], ["N", 0.8333, 0.1667, 0.1702], ["Ga", 0.0, 0.5, 0.2097], ["Ga", 0.1667, 0.8333, 0.2097], ["Ga", 0.0, 0.0, 0.2097], ["Ga", 0.1667, 0.3333, 0.2097], ["Ga", 0.3333, 0.6667, 0.2097], ["Ga", 0.3333, 0.1667, 0.2097], ["Ga", 0.5, 0.5, 0.2097], ["Ga", 0.6667, 0.8333, 0.2097], ["Ga", 0.5, 0.0, 0.2097], ["Ga", 0.6667, 0.3333, 0.2097], ["Ga", 0.8333, 0.6667, 0.2097], ["Ga", 0.8333, 0.1667, 0.2097], ["N", 0.1667, 0.6667, 0.2227], ["N", 0.3333, 1.0, 0.2227], ["N", 0.1667, 0.1667, 0.2227], ["N", 0.3333, 0.5, 0.2227], ["N", 0.5, 0.8333, 0.2227], ["N", 0.5, 0.3333, 0.2227], ["N", 0.6667, 0.6667, 0.2227], ["N", 0.8333, 1.0, 0.2227], ["N", 0.6667, 0.1667, 0.2227], ["N", 0.8333, 0.5, 0.2227], ["N", 0.0, 0.8333, 0.2227], ["N", 1.0, 0.3333, 0.2227], ["H", 0.3333, 1.0, 0.2433], ["H", 0.1667, 0.1667, 0.2433], ["H", 0.3333, 0.5, 0.2433], ["H", 0.5, 0.8333, 0.2433], ["H", 0.6667, 0.6667, 0.2433], ["H", 0.6667, 0.1667, 0.2433], ["H", 0.8333, 0.5, 0.2433], ["H", 0.0, 0.8333, 0.2433], ["H", 1.0, 0.3333, 0.2433], ["N", 0.251, 0.741, 0.7847], ["N", 0.1121, 0.4738, 0.9036], ["La", 0.8084, 0.5152, 0.6882], ["La", 0.1439, 0.5969, 0.625], ["O", 0.6998, 0.621, 0.658], ["La", 0.396, 0.6379, 0.798], ["O", 0.868, 0.5428, 0.8401], ["O", 0.5982, 0.8585, 0.6657], ["N", 0.924, 0.4, 0.7815], ["N", 0.4743, 0.1261, 0.9053], ["O", 0.7708, 0.4674, 0.8952], ["La", 0.5764, 0.4146, 0.6269], ["O", 0.1536, 0.8152, 0.9629], ["O", 0.3252, 0.7917, 0.6467], ["La", 0.1355, 0.2104, 0.6339], ["O", 0.7965, 0.0822, 0.9634], ["O", 0.1149, 0.3611, 0.6022], ["N", 0.2462, 0.1416, 0.7295], ["O", 0.0124, 0.9792, 0.6625], ["N", 0.6191, 0.0908, 0.7808], ["La", 0.4137, 0.3273, 0.7621], ["La", 0.0605, 0.9312, 0.9377], ["O", 0.1833, 0.3715, 0.9633], ["La", 0.3728, 0.3082, 0.8308], ["La", 0.7317, 0.9812, 0.806], ["O", 0.5479, 0.2621, 0.8498], ["N", 0.2906, 0.4038, 0.7849], ["O", 0.1275, 0.4763, 0.8421], ["La", 0.7205, 0.6366, 0.8178], ["O", 0.1257, 0.8035, 0.9064], ["La", 0.323, 0.572, 0.8715], ["N", 0.8599, 0.8627, 0.8412], ["O", 0.0116, 0.0135, 0.604], ["O", 0.5431, 0.3753, 0.9306], ["O", 0.2514, 0.8393, 0.7271], ["La", 0.3138, 0.9958, 0.6284], ["La", 0.7066, 0.2986, 0.8112], ["Zr", 0.51, 0.8262, 0.6257], ["O", 0.9221, 0.6901, 0.7204], ["Zr", 0.5561, 0.3225, 0.8884], ["La", 0.7848, 0.514, 0.9414], ["O", 0.7204, 0.3376, 0.6023], ["La", 0.3333, 0.9186, 0.8769], ["La", 0.1031, 0.9093, 0.7035], ["O", 0.4039, 0.3716, 0.8827], ["N", 0.9548, 0.2305, 0.6579], ["La", 0.744, 0.2102, 0.636], ["La", 0.1107, 0.6676, 0.8233], ["La", 0.9681, 0.2748, 0.9363], ["La", 0.306, 0.3305, 0.9294], ["La", 0.0624, 0.9675, 0.8107], ["Zr", 0.4871, 0.1644, 0.9452], ["La", 0.507, 0.5885, 0.6842], ["La", 0.3829, 0.8377, 0.6918], ["La", 0.9497, 0.0663, 0.8741], ["O", 0.9812, 0.4903, 0.9599], ["La", 0.7933, 0.7506, 0.7505], ["N", 0.3049, 0.1476, 0.959], ["La", 0.0573, 0.3072, 0.8057], ["N", 0.3525, 0.2138, 0.6082], ["O", 0.7773, 0.6212, 0.6015], ["N", 0.3697, 0.654, 0.6054], ["O", 0.1275, 0.1728, 0.8393], ["O", 0.8436, 0.719, 0.9638], ["O", 0.3155, 0.6077, 0.6952], ["N", 0.9775, 0.2171, 0.7201], ["O", 0.5615, 0.4647, 0.7153], ["O", 0.1362, 0.793, 0.6045], ["La", 0.8562, 0.0318, 0.6867], ["O", 0.3122, 0.1218, 0.7948], ["O", 0.1376, 0.8635, 0.8485], ["O", 0.8413, 0.1924, 0.8354], ["O", 0.4111, 0.7794, 0.9083], ["O", 0.8408, 0.1721, 0.8982], ["O", 0.8879, 0.8655, 0.9048], ["O", 0.3398, 0.7581, 0.8479], ["O", 0.6344, 0.7478, 0.7861], ["O", 0.0046, 0.5514, 0.6624], ["La", 0.193, 0.6648, 0.9342], ["O", 0.6877, 0.8452, 0.6051], ["La", 0.8579, 0.8113, 0.6294], ["La", 0.0742, 0.4133, 0.6923], ["N", 0.6291, 0.2977, 0.661], ["O", 0.3757, 0.3735, 0.6626], ["O", 0.4699, 0.5583, 0.8353], ["N", 0.9309, 0.7381, 0.7834], ["La", 0.0387, 0.626, 0.7551], ["La", 0.6024, 0.8936, 0.9371], ["La", 0.3662, 0.9702, 0.7699], ["O", 0.9088, 0.4333, 0.7187], ["O", 0.0911, 0.1509, 0.9176], ["O", 0.3183, 0.0086, 0.6752], ["N", 0.5054, 0.6875, 0.9722], ["La", 0.9187, 0.3782, 0.8711], ["O", 0.676, 0.3012, 0.9648], ["Zr", 0.0514, 0.1209, 0.7438], ["N", 0.5241, 0.003, 0.6087], ["La", 0.8126, 0.241, 0.7483], ["La", 0.4224, 0.2381, 0.6924], ["La", 0.9264, 0.7337, 0.8744], ["N", 0.9267, 0.9445, 0.7235], ["N", 0.9418, 0.0798, 0.7814], ["O", 0.494, 0.9892, 0.9625], ["O", 0.5858, 0.411, 0.7964]]}, "definitions": "The barrier for holes is the channel's valence edge less the insulator's, and that for electrons is the insulator's conduction edge less the channel's. By our own rule, the glass's valence edge passes over one filled level for every 20 anions, which in oxides usually puts it 0.2 to 0.7 eV under the highest, and with nitrogen can put it further. Its conduction edge passes over up to as many empty levels that are spread over fewer than ten atoms.", "run_times": ["r²SCAN and HSE06 on the channel's crystal (4 atoms): 11 s on 16 vCPUs (Intel Xeon).", "melt, quench and vibrations of the glass with PET-MAD, 6 runs (94 atoms): 855 to 1,667 s each on 4 vCPUs (AMD EPYC, Intel Xeon).", "r²SCAN relaxation of the glass in the DFT code, 6 runs (94 atoms): 215 to 1,135 s each on 16 vCPUs (AMD EPYC, Intel Xeon).", "levels of the glass in the DFT code, once with HSE06 and twice with dielectric-dependent PBE0, 6 runs (94 atoms): 375 to 855 s each on 16 vCPUs (AMD EPYC, Intel Xeon).", "melt and quench of the insulator on the channel with PET-MAD, 10 runs (272 atoms): 730 to 1,645 s each on 16 vCPUs (AMD EPYC, Intel Xeon).", "r²SCAN relaxation of the stack in the DFT code, 10 runs (362 atoms): 528 to 1,368 s each on 16 vCPUs (AMD EPYC)."]}